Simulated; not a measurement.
{"material": "amorphous NbYO₄ on 4H-SiC", "family": "amorphous insulators on GaN and silicon carbide", "design": {"channel": "4H-SiC", "host": "Y", "guest": "Nb", "share": 0.5, "nitrogen": 0}, "what": "one periodic stack of amorphous NbYO₄ and 4H-SiC(0001), with two interfaces", "formula": "Nb15Y15C120H24O72Si120", "method": "Quenched from the melt with the learned potential PET-MAD, and partly relaxed in r²SCAN with the channel's inner planes held. The barriers use this stack's line-up, HSE06 edges for the channel, and dielectric-dependent PBE0 edges for the vibrating glass. The channel is two mirrored halves, whose backs are capped with hydrogen and face each other across a gap.", "check_against_measurements": {"summary": "Barriers for holes were compared with 18 photoemission values from three groups, mostly of simple oxides on GaN. A change of insulator within one group's values was 0.63 eV off, against 1.03 eV for predicting no change, but among the metal oxides alone it was hardly better than predicting no change. Barriers for electrons failed the same check (1.6 eV off, no better than no change), and oxynitrides, the interface's own dipole and the other properties are unchecked.", "properties": {"barrier for holes": {"bar": "missed, with an error in a change of 0.63 eV, where 0.5 was allowed and predicting no change gives 1.03", "least_change_taken_as_resolved": "0.65 eV"}}, "failed": {"barrier for electrons": "an error in a change of 1.63 eV, against a bar of 0.50 and 1.60 for predicting no change"}}, "known_limit": "Against 12 measured cases on GaN and SiC, ten of this method's conduction edges were within about 0.8 eV, as often high as low. MgO's was about 3 eV too low, and that of an oxide of Al and Ti 1.5 eV too high. So a change in the barrier for electrons between insulators was no better than predicting none.", "caveats": ["By our own rule, a cell is partly crystallised if its cations' strongest Bragg peak is over half a perfect crystal's. Glassy ones have 0.15 to 0.4 of it, and some lie between.", "The hybrid's gaps of these glasses can miss those of real films by about 2 eV either way. Silica's is 9.9 eV against a measured 8.9 (Afanas'ev and Stesmans, 2000), and MgO's barriers on GaN are 2.3 eV for holes and 0.1 for electrons, against a measured 1.2 and 2.8 (Supardan and colleagues, 2019)."], "quench_ps": 13.8, "partly_crystallised": false, "strongest_bragg_peak_of_the_cations": 0.375, "barriers_ev": {"electrons": -0.674, "holes": 2.997}, "r2scan_gap_at_one_k_point_ev": 1.235, "largest_force_left_ev_angstrom": 0.079, "structure_from_learned_potential": {"lattice_angstrom": [[9.228, 5.328, 0.0], [-9.228, 5.328, 0.0], [0.0, 0.0, 44.315]], "sites_fractional": [["Si", 0.9994, 0.497, 0.6196], ["Si", 0.1682, 0.8267, 0.6178], ["Si", 0.0061, 0.0005, 0.619], ["Si", 0.1656, 0.333, 0.62], ["Si", 0.3344, 0.6668, 0.6186], ["Si", 0.3325, 0.1655, 0.619], ["Si", 0.5003, 0.4996, 0.6193], ["Si", 0.665, 0.8339, 0.6179], ["Si", 0.5027, 0.0045, 0.6163], ["Si", 0.6692, 0.3392, 0.6201], ["Si", 0.8333, 0.6697, 0.6186], ["Si", 0.8362, 0.163, 0.6206], ["C", 0.1674, 0.6614, 0.604], ["C", 0.3336, 0.0001, 0.6041], ["C", 0.1684, 0.1679, 0.6044], ["C", 0.3345, 0.5003, 0.6054], ["C", 0.4996, 0.8347, 0.6036], ["C", 0.5005, 0.3331, 0.6052], ["C", 0.665, 0.6666, 0.6045], ["C", 0.8357, 0.9979, 0.605], ["C", 0.6714, 0.1717, 0.6054], ["C", 0.8341, 0.5029, 0.6048], ["C", 0.002, 0.8325, 0.6045], ["C", 0.9993, 0.3304, 0.6048], ["Si", 0.1666, 0.6652, 0.5617], ["Si", 0.3332, 0.0002, 0.5615], ["Si", 0.1667, 0.167, 0.562], ["Si", 0.3332, 0.4999, 0.5622], ["Si", 0.4996, 0.8332, 0.5613], ["Si", 0.5001, 0.3333, 0.5621], ["Si", 0.6662, 0.6664, 0.5618], ["Si", 0.8342, 0.0001, 0.5621], ["Si", 0.6683, 0.1685, 0.5622], ["Si", 0.8334, 0.5004, 0.5621], ["Si", 0.0, 0.833, 0.5618], ["Si", 0.9997, 0.3325, 0.5623], ["C", 0.1667, 0.5, 0.5475], ["C", 0.3333, 0.8333, 0.5475], ["C", 0.1667, 1.0, 0.5475], ["C", 0.3333, 0.3333, 0.5475], ["C", 0.5, 0.6667, 0.5475], ["C", 0.5, 0.1667, 0.5475], ["C", 0.6667, 0.5, 0.5475], ["C", 0.8333, 0.8333, 0.5475], ["C", 0.6667, 1.0, 0.5475], ["C", 0.8333, 0.3333, 0.5475], ["C", 0.0, 0.6667, 0.5475], ["C", 0.0, 0.1667, 0.5475], ["Si", 0.1667, 0.5, 0.5048], ["Si", 0.3333, 0.8333, 0.5048], ["Si", 0.1667, 1.0, 0.5048], ["Si", 0.3333, 0.3333, 0.5048], ["Si", 0.5, 0.6667, 0.5048], ["Si", 0.5, 0.1667, 0.5048], ["Si", 0.6667, 0.5, 0.5048], ["Si", 0.8333, 0.8333, 0.5048], ["Si", 0.6667, 1.0, 0.5048], ["Si", 0.8333, 0.3333, 0.5048], ["Si", 0.0, 0.6667, 0.5048], ["Si", 0.0, 0.1667, 0.5048], ["C", 0.1667, 0.6667, 0.4905], ["C", 0.3333, 0.0, 0.4905], ["C", 0.1667, 0.1667, 0.4905], ["C", 0.3333, 0.5, 0.4905], ["C", 0.5, 0.8333, 0.4905], ["C", 0.5, 0.3333, 0.4905], ["C", 0.6667, 0.6667, 0.4905], ["C", 0.8333, 0.0, 0.4905], ["C", 0.6667, 0.1667, 0.4905], ["C", 0.8333, 0.5, 0.4905], ["C", 0.0, 0.8333, 0.4905], ["C", 0.0, 0.3333, 0.4905], ["Si", 0.1667, 0.6667, 0.4479], ["Si", 0.3333, 0.0, 0.4479], ["Si", 0.1667, 0.1667, 0.4479], ["Si", 0.3333, 0.5, 0.4479], ["Si", 0.5, 0.8333, 0.4479], ["Si", 0.5, 0.3333, 0.4479], ["Si", 0.6667, 0.6667, 0.4479], ["Si", 0.8333, 0.0, 0.4479], ["Si", 0.6667, 0.1667, 0.4479], ["Si", 0.8333, 0.5, 0.4479], ["Si", 0.0, 0.8333, 0.4479], ["Si", 0.0, 0.3333, 0.4479], ["C", 1.0, 0.5, 0.4339], ["C", 0.1667, 0.8333, 0.4339], ["C", 0.0, 0.0, 0.4339], ["C", 0.1667, 0.3333, 0.4339], ["C", 0.3333, 0.6667, 0.4339], ["C", 0.3333, 0.1667, 0.4339], ["C", 0.5, 0.5, 0.4339], ["C", 0.6667, 0.8333, 0.4339], ["C", 0.5, 1.0, 0.4339], ["C", 0.6667, 0.3333, 0.4339], ["C", 0.8333, 0.6667, 0.4339], ["C", 0.8333, 0.1667, 0.4339], ["Si", 1.0, 0.5, 0.3911], ["Si", 0.1667, 0.8333, 0.3911], ["Si", 0.0, 0.0, 0.3911], ["Si", 0.1667, 0.3333, 0.3911], ["Si", 0.3333, 0.6667, 0.3911], ["Si", 0.3333, 0.1667, 0.3911], ["Si", 0.5, 0.5, 0.3911], ["Si", 0.6667, 0.8333, 0.3911], ["Si", 0.5, 1.0, 0.3911], ["Si", 0.6667, 0.3333, 0.3911], ["Si", 0.8333, 0.6667, 0.3911], ["Si", 0.8333, 0.1667, 0.3911], ["C", 0.1667, 0.6667, 0.3769], ["C", 0.3333, 0.0, 0.3769], ["C", 0.1667, 0.1667, 0.3769], ["C", 0.3333, 0.5, 0.3769], ["C", 0.5, 0.8333, 0.3769], ["C", 0.5, 0.3333, 0.3769], ["C", 0.6667, 0.6667, 0.3769], ["C", 0.8333, 0.0, 0.3769], ["C", 0.6667, 0.1667, 0.3769], ["C", 0.8333, 0.5, 0.3769], ["C", 0.0, 0.8333, 0.3769], ["C", 0.0, 0.3333, 0.3769], ["H", 0.1667, 0.6667, 0.3528], ["H", 0.3333, 0.0, 0.3528], ["H", 0.1667, 0.1667, 0.3528], ["H", 0.3333, 0.5, 0.3528], ["H", 0.5, 0.8333, 0.3528], ["H", 0.5, 0.3333, 0.3528], ["H", 0.6667, 0.6667, 0.3528], ["H", 0.8333, 0.0, 0.3528], ["H", 0.6667, 0.1667, 0.3528], ["H", 0.8333, 0.5, 0.3528], ["H", 0.0, 0.8333, 0.3528], ["H", 0.0, 0.3333, 0.3528], ["Si", 0.0014, 0.505, 0.0014], ["Si", 0.1654, 0.8349, 0.9984], ["Si", 0.998, 0.9999, 0.9982], ["Si", 0.1638, 0.3346, 0.9998], ["Si", 0.3371, 0.6728, 0.9992], ["Si", 0.3347, 0.1766, 0.9998], ["Si", 0.5005, 0.5071, 0.0024], ["Si", 0.667, 0.8398, 0.0], ["Si", 0.5012, 0.005, 0.9994], ["Si", 0.6634, 0.3384, 0.9994], ["Si", 0.831, 0.6665, 0.0006], ["Si", 0.8344, 0.1779, 0.9999], ["C", 0.1696, 0.6723, 0.014], ["C", 0.3329, 0.0051, 0.0125], ["C", 0.1648, 0.1669, 0.0137], ["C", 0.3315, 0.5035, 0.0142], ["C", 0.5013, 0.839, 0.0143], ["C", 0.4996, 0.3387, 0.015], ["C", 0.6674, 0.6735, 0.0147], ["C", 0.8345, 0.0066, 0.0131], ["C", 0.665, 0.1716, 0.0139], ["C", 0.8316, 0.5009, 0.0148], ["C", 0.9998, 0.8352, 0.0135], ["C", 0.0008, 0.3384, 0.0152], ["Si", 0.1674, 0.6679, 0.0565], ["Si", 0.333, 0.0007, 0.056], ["Si", 0.1661, 0.1662, 0.0564], ["Si", 0.3324, 0.5006, 0.0567], ["Si", 0.5002, 0.8343, 0.0567], ["Si", 0.4999, 0.3338, 0.0571], ["Si", 0.667, 0.6682, 0.057], ["Si", 0.8338, 0.0013, 0.0562], ["Si", 0.6664, 0.1675, 0.0565], ["Si", 0.8328, 0.4997, 0.0569], ["Si", 0.0004, 0.8339, 0.0563], ["Si", 0.0001, 0.334, 0.057], ["C", 0.1667, 0.5, 0.0709], ["C", 0.3333, 0.8333, 0.0709], ["C", 0.1667, 1.0, 0.0709], ["C", 0.3333, 0.3333, 0.0709], ["C", 0.5, 0.6667, 0.0709], ["C", 0.5, 0.1667, 0.0709], ["C", 0.6667, 0.5, 0.0709], ["C", 0.8333, 0.8333, 0.0709], ["C", 0.6667, 1.0, 0.0709], ["C", 0.8333, 0.3333, 0.0709], ["C", 0.0, 0.6667, 0.0709], ["C", 0.0, 0.1667, 0.0709], ["Si", 0.1667, 0.5, 0.1136], ["Si", 0.3333, 0.8333, 0.1136], ["Si", 0.1667, 1.0, 0.1136], ["Si", 0.3333, 0.3333, 0.1136], ["Si", 0.5, 0.6667, 0.1136], ["Si", 0.5, 0.1667, 0.1136], ["Si", 0.6667, 0.5, 0.1136], ["Si", 0.8333, 0.8333, 0.1136], ["Si", 0.6667, 1.0, 0.1136], ["Si", 0.8333, 0.3333, 0.1136], ["Si", 0.0, 0.6667, 0.1136], ["Si", 0.0, 0.1667, 0.1136], ["C", 0.1667, 0.6667, 0.1279], ["C", 0.3333, 0.0, 0.1279], ["C", 0.1667, 0.1667, 0.1279], ["C", 0.3333, 0.5, 0.1279], ["C", 0.5, 0.8333, 0.1279], ["C", 0.5, 0.3333, 0.1279], ["C", 0.6667, 0.6667, 0.1279], ["C", 0.8333, 0.0, 0.1279], ["C", 0.6667, 0.1667, 0.1279], ["C", 0.8333, 0.5, 0.1279], ["C", 0.0, 0.8333, 0.1279], ["C", 0.0, 0.3333, 0.1279], ["Si", 0.1667, 0.6667, 0.1705], ["Si", 0.3333, 0.0, 0.1705], ["Si", 0.1667, 0.1667, 0.1705], ["Si", 0.3333, 0.5, 0.1705], ["Si", 0.5, 0.8333, 0.1705], ["Si", 0.5, 0.3333, 0.1705], ["Si", 0.6667, 0.6667, 0.1705], ["Si", 0.8333, 0.0, 0.1705], ["Si", 0.6667, 0.1667, 0.1705], ["Si", 0.8333, 0.5, 0.1705], ["Si", 0.0, 0.8333, 0.1705], ["Si", 0.0, 0.3333, 0.1705], ["C", 1.0, 0.5, 0.1845], ["C", 0.1667, 0.8333, 0.1845], ["C", 0.0, 0.0, 0.1845], ["C", 0.1667, 0.3333, 0.1845], ["C", 0.3333, 0.6667, 0.1845], ["C", 0.3333, 0.1667, 0.1845], ["C", 0.5, 0.5, 0.1845], ["C", 0.6667, 0.8333, 0.1845], ["C", 0.5, 1.0, 0.1845], ["C", 0.6667, 0.3333, 0.1845], ["C", 0.8333, 0.6667, 0.1845], ["C", 0.8333, 0.1667, 0.1845], ["Si", 1.0, 0.5, 0.2273], ["Si", 0.1667, 0.8333, 0.2273], ["Si", 0.0, 0.0, 0.2273], ["Si", 0.1667, 0.3333, 0.2273], ["Si", 0.3333, 0.6667, 0.2273], ["Si", 0.3333, 0.1667, 0.2273], ["Si", 0.5, 0.5, 0.2273], ["Si", 0.6667, 0.8333, 0.2273], ["Si", 0.5, 1.0, 0.2273], ["Si", 0.6667, 0.3333, 0.2273], ["Si", 0.8333, 0.6667, 0.2273], ["Si", 0.8333, 0.1667, 0.2273], ["C", 0.1667, 0.6667, 0.2415], ["C", 0.3333, 0.0, 0.2415], ["C", 0.1667, 0.1667, 0.2415], ["C", 0.3333, 0.5, 0.2415], ["C", 0.5, 0.8333, 0.2415], ["C", 0.5, 0.3333, 0.2415], ["C", 0.6667, 0.6667, 0.2415], ["C", 0.8333, 0.0, 0.2415], ["C", 0.6667, 0.1667, 0.2415], ["C", 0.8333, 0.5, 0.2415], ["C", 0.0, 0.8333, 0.2415], ["C", 0.0, 0.3333, 0.2415], ["H", 0.1667, 0.6667, 0.2656], ["H", 0.3333, 0.0, 0.2656], ["H", 0.1667, 0.1667, 0.2656], ["H", 0.3333, 0.5, 0.2656], ["H", 0.5, 0.8333, 0.2656], ["H", 0.5, 0.3333, 0.2656], ["H", 0.6667, 0.6667, 0.2656], ["H", 0.8333, 0.0, 0.2656], ["H", 0.6667, 0.1667, 0.2656], ["H", 0.8333, 0.5, 0.2656], ["H", 0.0, 0.8333, 0.2656], ["H", 0.0, 0.3333, 0.2656], ["Y", 0.1914, 0.9607, 0.6852], ["O", 0.351, 0.7291, 0.8247], ["O", 0.6763, 0.3595, 0.6578], ["O", 0.1768, 0.8143, 0.6537], ["O", 0.661, 0.8481, 0.9625], ["O", 0.7173, 0.5561, 0.7793], ["O", 0.5051, 0.4928, 0.657], ["Y", 0.9665, 0.5724, 0.8587], ["O", 0.9621, 0.6178, 0.908], ["O", 0.8334, 0.149, 0.6574], ["O", 0.9898, 0.9184, 0.8366], ["O", 0.0478, 0.3965, 0.9118], ["Y", 0.782, 0.7258, 0.8188], ["O", 0.0963, 0.43, 0.7831], ["Nb", 0.6108, 0.3678, 0.8745], ["O", 0.2486, 0.071, 0.7991], ["Nb", 0.4675, 0.0812, 0.7355], ["O", 0.9891, 0.485, 0.6556], ["O", 0.3263, 0.3976, 0.913], ["O", 0.2853, 0.6134, 0.888], ["Nb", 0.5677, 0.8954, 0.9308], ["O", 0.8207, 0.6576, 0.9646], ["O", 0.5686, 0.2413, 0.7699], ["Y", 0.3278, 0.0209, 0.9318], ["O", 0.3494, 0.1993, 0.962], ["O", 0.9931, 0.7015, 0.8179], ["Y", 0.8315, 0.3829, 0.9326], ["O", 0.5695, 0.7932, 0.8973], ["O", 0.6514, 0.8378, 0.6551], ["Y", 0.6863, 0.9699, 0.7535], ["O", 0.7324, 0.542, 0.8485], ["Y", 0.5103, 0.5243, 0.7514], ["O", 0.5432, 0.9781, 0.8612], ["Y", 0.3172, 0.3192, 0.6866], ["O", 0.8674, 0.9309, 0.8914], ["O", 0.6488, 0.15, 0.7205], ["Y", 0.8424, 0.3242, 0.6852], ["O", 0.6783, 0.8323, 0.8384], ["Nb", 0.4635, 0.383, 0.9332], ["O", 0.4712, 0.2304, 0.9048], ["Y", 0.3189, 0.7189, 0.7779], ["O", 0.1202, 0.9482, 0.9058], ["O", 0.3264, 0.1602, 0.6562], ["O", 0.8162, 0.3679, 0.813], ["Nb", 0.0758, 0.0238, 0.872], ["O", 0.7127, 0.6817, 0.7156], ["O", 0.4713, 0.9522, 0.7656], ["O", 0.1661, 0.8338, 0.9609], ["O", 0.35, 0.6862, 0.9625], ["O", 0.8155, 0.5043, 0.7083], ["Nb", 0.7207, 0.9696, 0.8673], ["O", 0.0813, 0.1973, 0.8861], ["O", 0.848, 0.1375, 0.8447], ["Y", 0.844, 0.9263, 0.6883], ["O", 0.519, 0.7219, 0.7662], ["O", 0.7656, 0.348, 0.882], ["O", 0.1507, 0.3181, 0.9639], ["O", 0.6525, 0.3427, 0.9625], ["Nb", 0.0921, 0.8789, 0.7959], ["Nb", 0.2989, 0.2573, 0.8211], ["Nb", 0.3648, 0.7949, 0.864], ["O", 0.0653, 0.4309, 0.8483], ["O", 0.9208, 0.1105, 0.7261], ["O", 0.1456, 0.7881, 0.7663], ["O", 0.5119, 0.0069, 0.654], ["O", 0.0009, 0.4071, 0.7241], ["O", 0.5204, 0.4116, 0.7117], ["Nb", 0.9606, 0.2888, 0.8129], ["O", 0.9239, 0.8547, 0.7777], ["Nb", 0.4843, 0.8542, 0.6786], ["Nb", 0.6463, 0.3703, 0.7998], ["O", 0.6313, 0.5016, 0.9075], ["O", 0.1739, 0.3359, 0.6565], ["Y", 0.9081, 0.6926, 0.739], ["O", 0.9997, 0.8744, 0.712], ["O", 0.1132, 0.2289, 0.8145], ["O", 0.4997, 0.5072, 0.9655], ["O", 0.8668, 0.1692, 0.7792], ["Nb", 0.1871, 0.4113, 0.8794], ["Nb", 0.6818, 0.5307, 0.6855], ["O", 0.5017, 0.0041, 0.962], ["O", 0.8396, 0.2026, 0.9634], ["Y", 0.9053, 0.7818, 0.9266], ["O", 0.7222, 0.0616, 0.9133], ["O", 0.3738, 0.9049, 0.7071], ["O", 0.2619, 0.1309, 0.8565], ["O", 0.6185, 0.8792, 0.7094], ["O", 0.8129, 0.6742, 0.6559], ["O", 0.5223, 0.2792, 0.8357], ["O", 0.3312, 0.1277, 0.7213], ["O", 0.4451, 0.3916, 0.7942], ["Y", 0.1755, 0.6427, 0.931], ["Y", 0.987, 0.1703, 0.9338], ["O", 0.1939, 0.7914, 0.8643], ["O", 0.9865, 0.9896, 0.961], ["O", 0.2436, 0.365, 0.7352], ["O", 0.3224, 0.3996, 0.852], ["O", 0.0041, 0.5121, 0.9647], ["Nb", 0.0458, 0.2951, 0.7453], ["O", 0.379, 0.8641, 0.9131], ["O", 0.3576, 0.6851, 0.6569], ["O", 0.0189, 0.9975, 0.656]]}, "structure_after_r2scan": {"lattice_angstrom": [[9.228, 5.328, 0.0], [-9.228, 5.328, 0.0], [0.0, 0.0, 44.315]], "sites_fractional": [["Si", 0.0001, 0.4975, 0.6192], ["Si", 0.1677, 0.8265, 0.6176], ["Si", 0.006, 0.0001, 0.6194], ["Si", 0.1649, 0.3334, 0.619], ["Si", 0.3353, 0.6667, 0.6182], ["Si", 0.332, 0.1644, 0.6188], ["Si", 0.5006, 0.4989, 0.6187], ["Si", 0.6666, 0.8341, 0.6172], ["Si", 0.5021, 0.0025, 0.6164], ["Si", 0.669, 0.3374, 0.6188], ["Si", 0.8327, 0.6686, 0.6185], ["Si", 0.8357, 0.1629, 0.6191], ["C", 0.1679, 0.6618, 0.6039], ["C", 0.3335, 0.9994, 0.6042], ["C", 0.168, 0.1674, 0.6045], ["C", 0.335, 0.5003, 0.605], ["C", 0.5003, 0.8343, 0.6035], ["C", 0.5, 0.332, 0.6049], ["C", 0.6654, 0.6662, 0.6044], ["C", 0.8365, 0.9977, 0.6045], ["C", 0.6698, 0.1698, 0.6049], ["C", 0.8343, 0.5027, 0.6047], ["C", 0.0014, 0.8318, 0.6047], ["C", 0.9992, 0.3312, 0.6042], ["Si", 0.1668, 0.6651, 0.5616], ["Si", 0.3332, 0.0001, 0.5615], ["Si", 0.1665, 0.1666, 0.5619], ["Si", 0.3334, 0.5001, 0.562], ["Si", 0.4996, 0.8331, 0.5611], ["Si", 0.4998, 0.3329, 0.5619], ["Si", 0.6663, 0.6664, 0.5616], ["Si", 0.8345, 0.9998, 0.5618], ["Si", 0.6676, 0.168, 0.5618], ["Si", 0.8336, 0.5006, 0.5619], ["Si", 0.9998, 0.8328, 0.5619], ["Si", 0.9998, 0.3327, 0.5619], ["C", 0.1667, 0.5, 0.5475], ["C", 0.3333, 0.8333, 0.5475], ["C", 0.1667, 1.0, 0.5475], ["C", 0.3333, 0.3333, 0.5475], ["C", 0.5, 0.6667, 0.5475], ["C", 0.5, 0.1667, 0.5475], ["C", 0.6667, 0.5, 0.5475], ["C", 0.8333, 0.8333, 0.5475], ["C", 0.6667, 1.0, 0.5475], ["C", 0.8333, 0.3333, 0.5475], ["C", 0.0, 0.6667, 0.5475], ["C", 0.0, 0.1667, 0.5475], ["Si", 0.1667, 0.5, 0.5048], ["Si", 0.3333, 0.8333, 0.5048], ["Si", 0.1667, 1.0, 0.5048], ["Si", 0.3333, 0.3333, 0.5048], ["Si", 0.5, 0.6667, 0.5048], ["Si", 0.5, 0.1667, 0.5048], ["Si", 0.6667, 0.5, 0.5048], ["Si", 0.8333, 0.8333, 0.5048], ["Si", 0.6667, 1.0, 0.5048], ["Si", 0.8333, 0.3333, 0.5048], ["Si", 0.0, 0.6667, 0.5048], ["Si", 0.0, 0.1667, 0.5048], ["C", 0.1667, 0.6667, 0.4905], ["C", 0.3333, 0.0, 0.4905], ["C", 0.1667, 0.1667, 0.4905], ["C", 0.3333, 0.5, 0.4905], ["C", 0.5, 0.8333, 0.4905], ["C", 0.5, 0.3333, 0.4905], ["C", 0.6667, 0.6667, 0.4905], ["C", 0.8333, 0.0, 0.4905], ["C", 0.6667, 0.1667, 0.4905], ["C", 0.8333, 0.5, 0.4905], ["C", 0.0, 0.8333, 0.4905], ["C", 0.0, 0.3333, 0.4905], ["Si", 0.1667, 0.6667, 0.4479], ["Si", 0.3333, 0.0, 0.4479], ["Si", 0.1667, 0.1667, 0.4479], ["Si", 0.3333, 0.5, 0.4479], ["Si", 0.5, 0.8333, 0.4479], ["Si", 0.5, 0.3333, 0.4479], ["Si", 0.6667, 0.6667, 0.4479], ["Si", 0.8333, 0.0, 0.4479], ["Si", 0.6667, 0.1667, 0.4479], ["Si", 0.8333, 0.5, 0.4479], ["Si", 0.0, 0.8333, 0.4479], ["Si", 0.0, 0.3333, 0.4479], ["C", 1.0, 0.5, 0.4339], ["C", 0.1667, 0.8333, 0.4339], ["C", 0.0, 0.0, 0.4339], ["C", 0.1667, 0.3333, 0.4339], ["C", 0.3333, 0.6667, 0.4339], ["C", 0.3333, 0.1667, 0.4339], ["C", 0.5, 0.5, 0.4339], ["C", 0.6667, 0.8333, 0.4339], ["C", 0.5, 1.0, 0.4339], ["C", 0.6667, 0.3333, 0.4339], ["C", 0.8333, 0.6667, 0.4339], ["C", 0.8333, 0.1667, 0.4339], ["Si", 1.0, 0.5, 0.3911], ["Si", 0.1667, 0.8333, 0.3911], ["Si", 0.0, 0.0, 0.3911], ["Si", 0.1667, 0.3333, 0.3911], ["Si", 0.3333, 0.6667, 0.3911], ["Si", 0.3333, 0.1667, 0.3911], ["Si", 0.5, 0.5, 0.3911], ["Si", 0.6667, 0.8333, 0.3911], ["Si", 0.5, 1.0, 0.3911], ["Si", 0.6667, 0.3333, 0.3911], ["Si", 0.8333, 0.6667, 0.3911], ["Si", 0.8333, 0.1667, 0.3911], ["C", 0.1667, 0.6667, 0.3769], ["C", 0.3333, 0.0, 0.3769], ["C", 0.1667, 0.1667, 0.3769], ["C", 0.3333, 0.5, 0.3769], ["C", 0.5, 0.8333, 0.3769], ["C", 0.5, 0.3333, 0.3769], ["C", 0.6667, 0.6667, 0.3769], ["C", 0.8333, 0.0, 0.3769], ["C", 0.6667, 0.1667, 0.3769], ["C", 0.8333, 0.5, 0.3769], ["C", 0.0, 0.8333, 0.3769], ["C", 0.0, 0.3333, 0.3769], ["H", 0.1667, 0.6667, 0.3528], ["H", 0.3333, 0.0, 0.3528], ["H", 0.1667, 0.1667, 0.3528], ["H", 0.3333, 0.5, 0.3528], ["H", 0.5, 0.8333, 0.3528], ["H", 0.5, 0.3333, 0.3528], ["H", 0.6667, 0.6667, 0.3528], ["H", 0.8333, 0.0, 0.3528], ["H", 0.6667, 0.1667, 0.3528], ["H", 0.8333, 0.5, 0.3528], ["H", 0.0, 0.8333, 0.3528], ["H", 0.0, 0.3333, 0.3528], ["Si", 0.0003, 0.5003, 0.0015], ["Si", 0.1617, 0.829, 0.9985], ["Si", 0.9977, 0.9963, 0.9987], ["Si", 0.1623, 0.3306, 0.9995], ["Si", 0.3374, 0.6692, 0.9993], ["Si", 0.3332, 0.1718, 0.9999], ["Si", 0.4986, 0.5022, 0.0021], ["Si", 0.6665, 0.8343, 0.0007], ["Si", 0.5011, 0.9998, 0.9995], ["Si", 0.661, 0.3335, 0.9998], ["Si", 0.8284, 0.6606, 0.0008], ["Si", 0.8326, 0.1739, 0.9998], ["C", 0.1689, 0.6683, 0.0137], ["C", 0.3316, 0.0003, 0.0119], ["C", 0.1644, 0.164, 0.0136], ["C", 0.3305, 0.4997, 0.0138], ["C", 0.5008, 0.8349, 0.0144], ["C", 0.4979, 0.3348, 0.0149], ["C", 0.6657, 0.6681, 0.0147], ["C", 0.8337, 0.0033, 0.0129], ["C", 0.6636, 0.1674, 0.0137], ["C", 0.8307, 0.4965, 0.0147], ["C", 0.9974, 0.8306, 0.0135], ["C", 0.9996, 0.3343, 0.0151], ["Si", 0.1673, 0.6671, 0.0565], ["Si", 0.3327, 0.9998, 0.056], ["Si", 0.1661, 0.1658, 0.0564], ["Si", 0.3322, 0.4998, 0.0566], ["Si", 0.5001, 0.8336, 0.0569], ["Si", 0.4996, 0.3333, 0.0572], ["Si", 0.6665, 0.6671, 0.0572], ["Si", 0.8337, 0.0009, 0.0563], ["Si", 0.6662, 0.1668, 0.0566], ["Si", 0.8326, 0.4988, 0.057], ["Si", 0.9999, 0.833, 0.0564], ["Si", 0.9999, 0.3333, 0.057], ["C", 0.1667, 0.5, 0.0709], ["C", 0.3333, 0.8333, 0.0709], ["C", 0.1667, 1.0, 0.0709], ["C", 0.3333, 0.3333, 0.0709], ["C", 0.5, 0.6667, 0.0709], ["C", 0.5, 0.1667, 0.0709], ["C", 0.6667, 0.5, 0.0709], ["C", 0.8333, 0.8333, 0.0709], ["C", 0.6667, 1.0, 0.0709], ["C", 0.8333, 0.3333, 0.0709], ["C", 0.0, 0.6667, 0.0709], ["C", 0.0, 0.1667, 0.0709], ["Si", 0.1667, 0.5, 0.1136], ["Si", 0.3333, 0.8333, 0.1136], ["Si", 0.1667, 1.0, 0.1136], ["Si", 0.3333, 0.3333, 0.1136], ["Si", 0.5, 0.6667, 0.1136], ["Si", 0.5, 0.1667, 0.1136], ["Si", 0.6667, 0.5, 0.1136], ["Si", 0.8333, 0.8333, 0.1136], ["Si", 0.6667, 1.0, 0.1136], ["Si", 0.8333, 0.3333, 0.1136], ["Si", 0.0, 0.6667, 0.1136], ["Si", 0.0, 0.1667, 0.1136], ["C", 0.1667, 0.6667, 0.1279], ["C", 0.3333, 0.0, 0.1279], ["C", 0.1667, 0.1667, 0.1279], ["C", 0.3333, 0.5, 0.1279], ["C", 0.5, 0.8333, 0.1279], ["C", 0.5, 0.3333, 0.1279], ["C", 0.6667, 0.6667, 0.1279], ["C", 0.8333, 0.0, 0.1279], ["C", 0.6667, 0.1667, 0.1279], ["C", 0.8333, 0.5, 0.1279], ["C", 0.0, 0.8333, 0.1279], ["C", 0.0, 0.3333, 0.1279], ["Si", 0.1667, 0.6667, 0.1705], ["Si", 0.3333, 0.0, 0.1705], ["Si", 0.1667, 0.1667, 0.1705], ["Si", 0.3333, 0.5, 0.1705], ["Si", 0.5, 0.8333, 0.1705], ["Si", 0.5, 0.3333, 0.1705], ["Si", 0.6667, 0.6667, 0.1705], ["Si", 0.8333, 0.0, 0.1705], ["Si", 0.6667, 0.1667, 0.1705], ["Si", 0.8333, 0.5, 0.1705], ["Si", 0.0, 0.8333, 0.1705], ["Si", 0.0, 0.3333, 0.1705], ["C", 1.0, 0.5, 0.1845], ["C", 0.1667, 0.8333, 0.1845], ["C", 0.0, 0.0, 0.1845], ["C", 0.1667, 0.3333, 0.1845], ["C", 0.3333, 0.6667, 0.1845], ["C", 0.3333, 0.1667, 0.1845], ["C", 0.5, 0.5, 0.1845], ["C", 0.6667, 0.8333, 0.1845], ["C", 0.5, 1.0, 0.1845], ["C", 0.6667, 0.3333, 0.1845], ["C", 0.8333, 0.6667, 0.1845], ["C", 0.8333, 0.1667, 0.1845], ["Si", 1.0, 0.5, 0.2273], ["Si", 0.1667, 0.8333, 0.2273], ["Si", 0.0, 0.0, 0.2273], ["Si", 0.1667, 0.3333, 0.2273], ["Si", 0.3333, 0.6667, 0.2273], ["Si", 0.3333, 0.1667, 0.2273], ["Si", 0.5, 0.5, 0.2273], ["Si", 0.6667, 0.8333, 0.2273], ["Si", 0.5, 1.0, 0.2273], ["Si", 0.6667, 0.3333, 0.2273], ["Si", 0.8333, 0.6667, 0.2273], ["Si", 0.8333, 0.1667, 0.2273], ["C", 0.1667, 0.6667, 0.2415], ["C", 0.3333, 0.0, 0.2415], ["C", 0.1667, 0.1667, 0.2415], ["C", 0.3333, 0.5, 0.2415], ["C", 0.5, 0.8333, 0.2415], ["C", 0.5, 0.3333, 0.2415], ["C", 0.6667, 0.6667, 0.2415], ["C", 0.8333, 0.0, 0.2415], ["C", 0.6667, 0.1667, 0.2415], ["C", 0.8333, 0.5, 0.2415], ["C", 0.0, 0.8333, 0.2415], ["C", 0.0, 0.3333, 0.2415], ["H", 0.1667, 0.6667, 0.2656], ["H", 0.3333, 0.0, 0.2656], ["H", 0.1667, 0.1667, 0.2656], ["H", 0.3333, 0.5, 0.2656], ["H", 0.5, 0.8333, 0.2656], ["H", 0.5, 0.3333, 0.2656], ["H", 0.6667, 0.6667, 0.2656], ["H", 0.8333, 0.0, 0.2656], ["H", 0.6667, 0.1667, 0.2656], ["H", 0.8333, 0.5, 0.2656], ["H", 0.0, 0.8333, 0.2656], ["H", 0.0, 0.3333, 0.2656], ["Y", 0.2073, 0.9575, 0.6864], ["O", 0.3602, 0.7083, 0.8255], ["O", 0.6774, 0.3581, 0.6567], ["O", 0.1765, 0.814, 0.6534], ["O", 0.6609, 0.8344, 0.9631], ["O", 0.7112, 0.5191, 0.7808], ["O", 0.5059, 0.4907, 0.6564], ["Y", 0.9663, 0.539, 0.86], ["O", 0.9655, 0.603, 0.908], ["O", 0.8311, 0.1501, 0.6555], ["O", 0.9877, 0.8823, 0.8383], ["O", 0.0448, 0.3811, 0.9106], ["Y", 0.7758, 0.69, 0.8204], ["O", 0.0827, 0.382, 0.7833], ["Nb", 0.6063, 0.3315, 0.8755], ["O", 0.2461, 0.0312, 0.8016], ["Nb", 0.4841, 0.0626, 0.7358], ["O", 0.9908, 0.4875, 0.6552], ["O", 0.3325, 0.3796, 0.9119], ["O", 0.2796, 0.5896, 0.8871], ["Nb", 0.5569, 0.8687, 0.9323], ["O", 0.8147, 0.6427, 0.9648], ["O", 0.5784, 0.2111, 0.7714], ["Y", 0.329, 0.0054, 0.9335], ["O", 0.3473, 0.1898, 0.9619], ["O", 0.9825, 0.6609, 0.8189], ["Y", 0.8281, 0.3788, 0.9338], ["O", 0.5558, 0.7661, 0.8981], ["O", 0.6563, 0.8376, 0.6545], ["Y", 0.6973, 0.9137, 0.7553], ["O", 0.7238, 0.4989, 0.8472], ["Y", 0.5055, 0.4811, 0.7532], ["O", 0.5455, 0.9557, 0.8608], ["Y", 0.3113, 0.3186, 0.6846], ["O", 0.869, 0.9056, 0.8934], ["O", 0.6469, 0.1502, 0.7144], ["Y", 0.8496, 0.3185, 0.6841], ["O", 0.6775, 0.7989, 0.8417], ["Nb", 0.4687, 0.3696, 0.9342], ["O", 0.4689, 0.2054, 0.9058], ["Y", 0.3374, 0.7077, 0.7787], ["O", 0.13, 0.9319, 0.9053], ["O", 0.326, 0.1593, 0.6563], ["O", 0.8151, 0.3304, 0.8141], ["Nb", 0.0689, 0.9974, 0.8731], ["O", 0.7207, 0.668, 0.7163], ["O", 0.4977, 0.9256, 0.7647], ["O", 0.1546, 0.821, 0.9607], ["O", 0.3548, 0.6837, 0.9623], ["O", 0.8126, 0.4861, 0.708], ["Nb", 0.7159, 0.9408, 0.8696], ["O", 0.081, 0.1762, 0.8875], ["O", 0.8502, 0.1009, 0.846], ["Y", 0.8439, 0.8903, 0.6884], ["O", 0.5248, 0.6821, 0.7681], ["O", 0.7653, 0.3188, 0.8834], ["O", 0.1482, 0.315, 0.9634], ["O", 0.6456, 0.3336, 0.9627], ["Nb", 0.087, 0.841, 0.7982], ["Nb", 0.2901, 0.2189, 0.8215], ["Nb", 0.3643, 0.7743, 0.8646], ["O", 0.0635, 0.3954, 0.8476], ["O", 0.9226, 0.0648, 0.7282], ["O", 0.1488, 0.7573, 0.7685], ["O", 0.5093, 0.0005, 0.6542], ["O", 0.993, 0.3608, 0.724], ["O", 0.516, 0.401, 0.7097], ["Nb", 0.9492, 0.2496, 0.8131], ["O", 0.9211, 0.8208, 0.7788], ["Nb", 0.493, 0.8497, 0.6782], ["Nb", 0.6451, 0.3372, 0.8021], ["O", 0.6333, 0.4738, 0.9068], ["O", 0.1712, 0.3389, 0.6554], ["Y", 0.9134, 0.6704, 0.7385], ["O", 0.011, 0.8491, 0.7113], ["O", 0.1069, 0.1872, 0.8134], ["O", 0.4982, 0.4993, 0.9647], ["O", 0.857, 0.1232, 0.7805], ["Nb", 0.1877, 0.3861, 0.8792], ["Nb", 0.6803, 0.514, 0.6845], ["O", 0.502, 0.9928, 0.9618], ["O", 0.8351, 0.1966, 0.963], ["Y", 0.9272, 0.7783, 0.9301], ["O", 0.7145, 0.0306, 0.9136], ["O", 0.3769, 0.8843, 0.7078], ["O", 0.2566, 0.1061, 0.8579], ["O", 0.6244, 0.8671, 0.7096], ["O", 0.8104, 0.6712, 0.6564], ["O", 0.5181, 0.2392, 0.8368], ["O", 0.3482, 0.1107, 0.7243], ["O", 0.4393, 0.3471, 0.7945], ["Y", 0.1744, 0.6209, 0.9309], ["Y", 0.9815, 0.1598, 0.9346], ["O", 0.1933, 0.7693, 0.862], ["O", 0.9902, 0.9851, 0.9613], ["O", 0.2376, 0.3304, 0.7349], ["O", 0.3149, 0.372, 0.8504], ["O", 0.0041, 0.5047, 0.9647], ["Nb", 0.0402, 0.253, 0.7461], ["O", 0.3712, 0.8443, 0.9127], ["O", 0.3606, 0.684, 0.6565], ["O", 0.0185, 0.9947, 0.6564]]}, "definitions": "The barrier for holes is the channel's valence edge less the insulator's, and that for electrons is the insulator's conduction edge less the channel's. By our own rule, the glass's valence edge passes over one filled level for every 20 anions, which in oxides usually puts it 0.2 to 0.7 eV under the highest, and with nitrogen can put it further. Its conduction edge passes over up to as many empty levels that are spread over fewer than ten atoms.", "run_times": ["r²SCAN and HSE06 on the channel's crystal (8 atoms): 8 s on 16 vCPUs (Intel Xeon).", "melt, quench and vibrations of the glass with PET-MAD, 6 runs (96 atoms): 883 to 2,058 s each on 4 vCPUs (AMD EPYC, Intel Xeon).", "r²SCAN relaxation of the glass in the DFT code, 6 runs (96 atoms): 120 to 1,867 s each on 16 vCPUs (AMD EPYC, Intel Xeon).", "levels of the glass in the DFT code, once with HSE06 and twice with dielectric-dependent PBE0, 6 runs (96 atoms): 196 to 707 s each on 16 vCPUs (AMD EPYC, Intel Xeon).", "melt and quench of the insulator on the channel with PET-MAD, 10 runs (270 atoms): 675 to 1,665 s each on 16 vCPUs (AMD EPYC, Intel Xeon).", "r²SCAN relaxation of the stack in the DFT code, 10 runs (366 atoms): 184 to 508 s each on 16 vCPUs (AMD EPYC, Intel Xeon)."]}